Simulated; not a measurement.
{"formula": "Ba2AlSn3", "space_group": "Cm", "property": "electric field gradients and quadrupole couplings", "method": {"name": "r²SCAN", "program": "dft", "known_error": "In our tests on 74 crystals, 83 quadrupole couplings of various elements lay typically 10% from the measured ones, and within 25% four times in five, though small ones can be far off."}, "notes": ["The gradients are for atoms at rest. Vzz is the tensor's principal value of largest size. A coupling is the size of eQVzz/h, for the isotope's tabulated quadrupole moment Q (Stone, IAEA, INDC(NDS)-0833, 2021). A site's number counts its element's sites in the structure's order.", "Spin–orbit coupling is left out, which can move the gradients at and beside Sn. In our tests it moved some heavy elements' by next to nothing, and Bi's in Bi₂Se₃ by over half."], "caution": "Some of these results are doubtful; see the notes after them.", "values": {"sites": {"Ba1": {"Vzz_1e21_V_per_m2": 3.3, "asymmetry": 0.25, "isotope": "137Ba", "quadrupole_coupling_size_MHz": 18.9, "highest_NQR_line_MHz": 9.53}, "Ba2": {"Vzz_1e21_V_per_m2": -2.44, "asymmetry": 0.92, "isotope": "137Ba", "quadrupole_coupling_size_MHz": 13.9, "highest_NQR_line_MHz": 7.86}, "Al": {"Vzz_1e21_V_per_m2": 0.38, "asymmetry": 0.4, "Vzz_axis": "at 68° to its shortest bond (to Sn)", "isotope": "27Al", "quadrupole_coupling_size_MHz": 1.36, "highest_NQR_line_MHz": 0.397}, "Sn1": {"Vzz_1e21_V_per_m2": -10.4, "asymmetry": 0.86}, "Sn2": {"Vzz_1e21_V_per_m2": -9.1, "asymmetry": 0.03}, "Sn3": {"Vzz_1e21_V_per_m2": 9.8, "asymmetry": 0.17}}}, "structure": {"cell": {"a": 13.6, "b": 4.664, "c": 8.09, "beta": 126.39}, "sites": [["Ba", "2a", 0, 0, 0], ["Ba", "2a", 0.4943, 0, 0.5012], ["Al", "2a", 0.2094, 0, 0.8815], ["Sn", "2a", 0.2876, 0, 0.6367], ["Sn", "2a", 0.6994, 0, 0.3698], ["Sn", "2a", 0.7792, 0, 0.1043]], "relaxed_in": "r²SCAN", "starting_structure": "a calculated one from the Alexandria database"}, "ground_state": {"method": "r²SCAN", "program": "dft", "energy_above_hull_meV_per_atom": 37, "magnetic_order": "none"}, "notes_on_the_results": {"notes": ["By Löwdin's projections, Al's p orbital along the axis of Vzz holds 0.78 electrons, and the two across it 0.70 each on average. These counts move charge from anions to cations, so they compare only between sites with like neighbours, and to about 0.03 electron. In our tests an imbalance of under 0.2 electron followed the gradient poorly.", "At Ba1, Ba2, Sn1, Sn2 and Sn3, a coarser mesh of k-points may change the gradient by up to a quarter, or by 0.04 × 10²¹ V/m² where it is small.", "Where the asymmetry is near 1, Vzz's sign and axis say little."]}, "run_times": {"this_property": ["r²SCAN single point with electric field gradients, 2 runs (6 atoms): 15 s (864 k-points) and 28 s (1,944 k-points) on 16 vCPUs (AMD EPYC).", "r²SCAN single point (6 atoms, 432 k-points): 37 s on 4 vCPUs (AMD EPYC).", "Together these used 14 vCPU-minutes."]}}